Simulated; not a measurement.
{"formula": "Hf2Cu3Au", "space_group": "P4mm", "property": "relaxed structure and formation energy", "method": {"name": "r²SCAN", "program": "our DFT code", "known_error": "On alloys and other crystals with few anions or none in our tests, it missed measured formation enthalpies by 0.05 eV per atom and volumes by 1.5% on average. Its competing phases and elements may have used any of our builds. Put on one zero, their energies agreed within 0.13 meV per atom in nine of ten, but about one magnetic run in fifty ended in another state."}, "notes": ["A learned potential took the relaxation's first steps, and DFT finished it. No distortion of lower symmetry was looked for, except any that an order of spins or orbitals brings, so the crystal may be unstable against one.", "The values with spin–orbit coupling rest on a further run, with no atom moved and the spins started along c. All the others leave it out. In our tests on six compounds, our DFT code and VASP differed by 0.01 eV per atom on average in the coupling's effect on the formation energy.", "The hull is built from a list of measured and predicted phases of these elements, in the same method. Most of those were relaxed by a learned potential and then loosely by DFT, which in a few left the potential's cell as it was.", "In our tests the cohesive energies of 22 transition metals missed by 0.4 eV per atom on average, and a compound carries its elements' errors in proportion.", "The states at the Fermi level are averaged over about 0.1 eV.", "A label such as Hf1 counts that element's sites, in the structure's order.", "The formation energy is relative to hcp Hf, fcc Cu and fcc Au.", "Our list of phases has no other structure of this formula, so none was compared."], "caution": "Some of these results are doubtful; see the notes after them.", "structure": {"cell": {"a": 3.343, "c": 8.487}, "sites": [["Hf", "1a", 0, 0, 0], ["Hf", "1b", 0.5, 0.5, 0.4847], ["Cu", "1a", 0, 0, 0.3152], ["Cu", "1a", 0, 0, 0.6529], ["Cu", "1b", 0.5, 0.5, 0.1719], ["Au", "1b", 0.5, 0.5, 0.8148]], "relaxed_in": "r²SCAN", "before_relaxation": {"source": "a calculated one from the Open Quantum Materials Database", "space_group": "P4mm", "cell": {"a": 3.362, "c": 8.516}, "sites": [["Hf", "1a", 0, 0, 0], ["Hf", "1b", 0.5, 0.5, 0.485], ["Cu", "1a", 0, 0, 0.3159], ["Cu", "1a", 0, 0, 0.6526], ["Cu", "1b", 0.5, 0.5, 0.1714], ["Au", "1b", 0.5, 0.5, 0.8158]]}}, "values": {"formation_energy_eV_per_atom": -0.235, "energy_above_hull_meV_per_atom": 74, "cohesive_energy_eV_per_atom": 4.87, "band_gap_eV": 0.0, "states_at_fermi_level_per_eV_per_atom": 0.32, "unenhanced_sommerfeld_coefficient_mJ_per_K2_per_mol_of_atoms": 0.75, "density_g_per_cm3": 13.04, "volume_Å3_per_atom": 15.8, "magnetic_order": "ferromagnetic", "kind_of_order_is_decided_in_this_method": false, "net_moment_μB_per_formula_unit": 0.55, "formation_energy_with_spin_orbit_eV_per_atom": -0.248, "band_gap_with_spin_orbit_eV": 0.0, "states_at_fermi_level_with_spin_orbit_per_eV_per_atom": 0.33, "dimensions_of_bonding": 3, "is_polar": true, "nearest_neighbours_Å": {"Hf–Cu": 2.65, "Cu–Cu": 2.66, "Cu–Au": 2.73}, "neighbours": {"Hf1": "6 Cu (1 at 2.67, 4 at 2.78 and 1 at 2.95 Å), 4 Au at 2.84 Å and 4 Hf at 3.34 Å", "Hf2": "9 Cu (1 at 2.65, 4 at 2.76 and 4 at 2.77 Å), 1 Au at 2.80 Å and 4 Hf at 3.34 Å", "Cu1": "5 Cu (4 at 2.66 and 1 at 2.87 Å) and 5 Hf (1 at 2.67 and 4 at 2.77 Å)", "Cu2": "4 Au at 2.73 Å, 5 Hf (4 at 2.76 and 1 at 2.95 Å) and 1 Cu at 2.87 Å", "Cu3": "5 Hf (1 at 2.65 and 4 at 2.78 Å), 4 Cu at 2.66 Å and 1 Au at 3.03 Å", "Au": "5 Cu (4 at 2.73 and 1 at 3.03 Å) and 5 Hf (1 at 2.80 and 4 at 2.84 Å)"}, "shortest_distances_of_other_pairs_Å": {"Au–Au": 3.34}, "lowest_mixture_of_other_formulas": [{"formula": "Hf2Cu7", "space_group": "C2/m", "share_of_atoms": 0.569, "formation_energy_eV_per_atom": -0.168, "structure_is_by_analogy": true}, {"formula": "HfAu", "space_group": "P4/nmm", "share_of_atoms": 0.333, "formation_energy_eV_per_atom": -0.584, "structure_is_from": "the Materials Project"}, {"formula": "Hf7Cu10", "space_group": "Cmce", "share_of_atoms": 0.098, "formation_energy_eV_per_atom": -0.19, "structure_is_from": "the Materials Project"}], "energy_above_that_mixture_meV_per_atom": 74}, "notes_on_the_results": {"notes": ["The magnetic order is undecided, since a rougher run with opposed spins, which are slight within the atomic spheres, ended near or below parallel spins and wasn't followed up. DFT often gives a metal weak moments that the real one lacks, so this one's may not be real."]}, "run_times": {"relaxation_and_ground_state": ["The learned potential PET-MAD, first guess at the structure, which DFT may not use (6 atoms): 13 s on 4 vCPUs (AMD EPYC).", "Our DFT code, r²SCAN single point, 11 runs: from 9 s (6 atoms, 432 k-points, light settings) to 2.2 min (12 atoms, 216 k-points, spin-polarised, light settings) on 4 vCPUs (AMD EPYC), summing to 6.3 min.", "Our DFT code, r²SCAN single point (12 atoms, 216 k-points, spin-polarised, light settings): 68 s on 16 vCPUs (AMD EPYC).", "Our DFT code, r²SCAN relaxation (6 atoms, 384 k-points, spin-polarised, 6 steps): 11 s on 16 vCPUs (AMD EPYC).", "Our DFT code, r²SCAN single point with band energies (6 atoms, 968 k-points, bands at 234 k-points, spin-polarised): 27 s on 16 vCPUs (AMD EPYC).", "Our DFT code, r²SCAN single point with density of states (6 atoms, 216 k-points, 1,728-point k-mesh for the density of states, spin-polarised): 35 s on 4 vCPUs (AMD EPYC).", "Our DFT code, r²SCAN+SOC single point with density of states (6 atoms, 216 k-points, 1,728-point k-mesh for the density of states): 36 s on 16 vCPUs (AMD EPYC).", "Together these used 66 vCPU-minutes."]}}